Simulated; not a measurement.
{"property": "capture of carriers at a defect's level", "host": "monoclinic HfO₂", "formula": "HfO2", "space_group": "P2_1/c", "defect": "In on a site of Hf next to Lu on a site of Hf", "symbol": "In_Hf–Lu_Hf", "level": "(-1/-2)", "method": "Every value is calculated by DFT, and not measured, in our plane-wave PAW DFT code. Each is under its method's name: the screened hybrid HSE06; DD-r²SCAN, which is r²SCAN with a share of 1/ε∞ = 0.22 of unscreened exact exchange; the middle-range hybrid HISS; or plain r²SCAN, whose gap is too narrow. The cell has 144 sites, on r²SCAN's lattice, with one mean-value k-point and smooth cutoffs centred on 510 eV (HSE06 and HISS) and 540 eV (DD-r²SCAN and r²SCAN). Each charge's start came from a search of many sites, shapes and spins in r²SCAN and HSE06, on an earlier build. HSE06 relaxed those starts. To find two states that a downhill path joins, one charge's structure is then given the other charge and relaxed. Each method relaxed both states at those spins, and followed each along the line through the minima, with closed shells kept unpolarised. Lower electronic states were searched for at both minima's structures, and not at the other points. The points take a looser SCF tolerance than the default, which moved a test's energy by under 0.2 meV. Where the carrier leaves its orbital on the defect, the difference of the two curves is extended as a straight line. Levels have Kumagai and Oba's correction (Phys. Rev. B 89, 195205), and count from that method's own band edges. The ions beyond the cell are added, as a second vibration that a point charge displaces, to the relaxation energies, Huang–Rhys factors, light, barriers and cross-sections. Cross-sections follow Alkauskas, Yan and Van de Walle (Phys. Rev. B 90, 075202), on each method's anharmonic curves. All take HSE06's electron–phonon coupling with the bands within 26 meV of the edge, uncorrected for the cell's charge, and a point charge's Sommerfeld factor at HSE06's harmonic mean mass. That analysis is by our own code. There is no spin–orbit coupling, dispersion term, vibrational entropy or narrowing of the gap by vibrations.", "lab_check": {"result": "This kind missed most of the marks that were set before it was compared with measurements. Only its levels passed. The figures are HSE06's, mostly for Si, Ge and GaN, and no gate oxide or silicon nitride was checked.", "levels": "Passed in HSE06 and DD-r²SCAN, and missed in the other two. 55 of 57 were found, and missed by 0.13 eV on average (10% of the gap), and by up to 0.67. DD-r²SCAN's missed by 0.13, HISS's by 0.18 and r²SCAN's by 0.28. Differences within a host missed by 0.14 eV, which is 90% of their mean size, though those over 0.2 eV had the right sign in 93% of pairs. The only three in oxides (Ga₂O₃ and ZnO) were all about 0.4 eV too shallow (34 to 71% of their depth). HSE06's gaps of GaN and AlN are 8% too narrow, and the other hybrids' 5 to 16% too wide. Oxides' gaps may be further off.", "relaxation_energies": "Missed. 20 were too large by 0.17 eV on average (53% of the measured mean), as an offset and not a factor, and the other hybrids' were larger still. In GaN about 0.07 eV of that comes from how the measured ones are defined. Changes within a host were good to 28%, and those over 0.1 eV had the right sign in 96% of pairs. Ten phonon energies were 37% too low, largely as they leave out the ions beyond the cell.", "light": "Missed. All 16 energies were too low, by 0.45 eV on average (17%; DD-r²SCAN's missed by 12% and HISS's by 11%) and by up to 1.3 in ZnO, though changes over 0.2 eV within a host all had the right sign. Ten widths in GaN were within 11% on average, but their order was unreliable.", "cross_sections": "Missed badly. 30 of 44 got a value. The 16 that release under three times their relaxation energy were off by a median factor of 10, and by up to 10⁵. The other 14 were off by a median factor of about 6,000, and by up to 10¹⁰ or more, nearly all too low, as were all 7 at attractive centres.", "barriers": "Missed. The cross-sections' own had a value for only 11, which missed by 0.02 eV on average, or as much as their size. Of the 16 classical barriers on the curves, 8 were under 0.1 eV, and the rest were 0.12 to 2.3 eV. So a high barrier or a small cross-section here doesn't show that the real capture is slow."}, "known_error": "A random sample, of 69 levels of 25 defects, was repeated in HSE06 in a cell about twice as large, at one k-point. In gaps over 2 eV the levels moved by 0.3% of the gap on average, the relaxation energies by 1.5% of their mean and the barriers by 5% of theirs. In narrower gaps those were 1.3%, 7% and 27%, the last mostly in a few cases. Cross-sections typically moved under twofold, but at worst by over 10⁵ (in Ge). By the later, fuller set of those repeats, about one in nine distances between the minima, and one in seven Huang–Rhys factors, moved by 10% or more. Searching 26 crossings in all coordinates changed their barriers by about 20% of their mean, and lowered 5 by over 0.1 eV. In a small cell, VASP's HSE06 repeated 172 sums of the two relaxation energies to 0.3% of their mean in the wider gaps, and to 0.5% in the narrower. In one more it ended in another electronic state, and was 55% higher. A barrier that rests on an extended curve is rough. Searching 61 defects again, with three times the random moves, found a lower state at 7 of their 183 stable charges (4%).", "definitions": "Q is the mass-weighted distance along the straight line from the higher charge's minimum (x = 0) to the lower's (x = 1). A charge's relaxation energy is its energy at the other's structure above its own minimum. Its phonon energy is from the cell's curvature along Q about that minimum, and its Huang–Rhys factor counts the phonons in its relaxation. A barrier on the curves is the least classical energy at which the two states meet, with the carrier at its band's edge. Tunnelling or a crossing off the line can make a real activation energy far lower, and a repulsive centre's field adds to it. Marcus's is (released − λ)²/4λ, for the mean relaxation energy λ, where the two are within twofold. A capture is inverted if it releases more than the final charge's relaxation energy. Light's energies are vertical ones, between the level and that band's edge. They're given where they lie in the gap and both charges keep the carrier on the defect, and don't show that it glows. A width is at half height, for a Gaussian. It takes one vibration along the line for all those in the cell, and so is narrower than they would give wherever soft and stiff ones both take part. A cross-section is for direct capture by many phonons alone, into one final structure, and is the coefficient over √(3kT/m), with the density-of-states mass. It leaves out capture through excited or hydrogen-like states, other vibrations, Auger capture and light, so a real one can be far larger. The carrier is taken to be in its band, though many oxides trap holes by themselves. A host's atom between the sites, with an empty site beside it, has sometimes just swung aside by about 1 Å, with its bonds whole. A small v is a vacancy.", "notes_with_values_in_HSE06_unless_they_name_another_method": ["In this host HSE06 traps a hole with no defect, about 0.11 eV from its band's edge. So a defect binds one only by as much as its level is deeper than that.", "Some of these results are doubtful; see the notes after them."], "band_gap_eV": {"HSE06": 5.72, "DD-r²SCAN": 6.58, "HISS": 6.58, "r²SCAN": 4.59}, "level_above_valence_band_eV": {"HSE06": 0.69, "DD-r²SCAN": 1.17, "HISS": 1.22, "r²SCAN": 0.26}, "distance_between_the_minima_u½Å": {"HSE06": 3.37, "DD-r²SCAN": 3.6, "HISS": 3.75, "r²SCAN": 0.73}, "longest_move_of_an_atom_Å": {"HSE06": 0.16, "DD-r²SCAN": 0.17, "HISS": 0.18, "r²SCAN": 0.03}, "part_of_each_relaxation_energy_from_ions_beyond_the_cell_eV": 0.28, "states": [{"charge": -1, "net_spin_μB": 1, "structure_in_HSE06": "One In lies on a 7-fold site of Hf, with 7 O at 2.10 to 2.43 Å. One Lu lies on a 7-fold site of Hf, with 7 O at 2.15 to 2.32 Å. Those two atoms are 3.95 Å apart.", "relaxation_is_a_rough_one_from_an_extended_curve_in": "HSE06, DD-r²SCAN, HISS and r²SCAN", "relaxation_energy_eV": {"HSE06": 0.95, "DD-r²SCAN": 1.0, "HISS": 1.3, "r²SCAN": 0.32}, "phonon_energy_meV": {"HSE06": 23, "DD-r²SCAN": 25, "HISS": 26, "r²SCAN": 24}, "Huang_Rhys_factor": {"HSE06": 32.0, "DD-r²SCAN": 33.0, "HISS": 43.0, "r²SCAN": 4.9}}, {"charge": -2, "net_spin_μB": 0, "structure_in_HSE06": "One In lies on a 7-fold site of Hf, with 7 O at 2.10 to 2.43 Å. One Lu lies on a 7-fold site of Hf, with 7 O at 2.14 to 2.33 Å. Those two atoms are 3.97 Å apart.", "relaxation_energy_eV": {"HSE06": 1.25, "DD-r²SCAN": 1.37, "HISS": 1.48, "r²SCAN": 0.34}, "phonon_energy_meV": {"HSE06": 28, "DD-r²SCAN": 28, "HISS": 28, "r²SCAN": 30}, "Huang_Rhys_factor": {"HSE06": 38.0, "DD-r²SCAN": 43.0, "HISS": 46.0, "r²SCAN": 5.3}}], "electron_capture": {"reaction": "In_Hf–Lu_Hf(-1) + e⁻ → In_Hf–Lu_Hf(-2)", "centre": "repulsive", "energy_released_eV": {"HSE06": 5.03, "DD-r²SCAN": 5.41, "HISS": 5.36, "r²SCAN": 4.33}, "barrier_rests_on_an_extended_curve_in": "r²SCAN", "barrier_on_the_curves_eV": {"HSE06": "over 2.5", "DD-r²SCAN": "over 2.5", "HISS": "over 2.5", "r²SCAN": "over 2.5"}, "Marcus's_barrier_eV": {"HSE06": "over 2.5", "DD-r²SCAN": "over 2.5", "HISS": "over 2.5", "r²SCAN": "over 2.5"}, "emitted_light_eV": {"HSE06": 3.78, "DD-r²SCAN": 4.03, "HISS": 3.88, "r²SCAN": 3.99}, "its_width_at_0_K_eV": {"HSE06": 0.53, "DD-r²SCAN": 0.54, "HISS": 0.55, "r²SCAN": 0.38}, "doubts_on_the_cross_section": "In HSE06 the capture releases over three times its relaxation energy, where one vibration gives far too little, and other routes usually take over. The coupling along the line is very weak, as it is where symmetry forbids it, so other vibrations, or a band just past the edge, may carry the capture.", "direct_multiphonon_cross_section_at_300_K_cm²": {"HSE06": "under 1e-24", "DD-r²SCAN": "under 1e-24", "HISS": "under 1e-24", "r²SCAN": "under 1e-24"}, "in_HSE06": {"coupling_eV_per_u½Å": 0.0013, "coupling_taken_at": "In_Hf–Lu_Hf(-1)", "Sommerfeld_factor_at_300_K": 0.009}}, "hole_capture": {"reaction": "In_Hf–Lu_Hf(-2) + h⁺ → In_Hf–Lu_Hf(-1)", "centre": "attractive", "energy_released_eV": {"HSE06": 0.69, "DD-r²SCAN": 1.17, "HISS": 1.22, "r²SCAN": 0.26}, "barrier_rests_on_an_extended_curve_in": "HSE06, DD-r²SCAN, HISS and r²SCAN", "barrier_on_the_curves_eV": {"HSE06": 0.02, "DD-r²SCAN": 0.01, "HISS": 0.0, "r²SCAN": 0.0}, "Marcus's_barrier_eV": {"HSE06": 0.04, "DD-r²SCAN": 0.0, "HISS": 0.01, "r²SCAN": 0.0}, "absorbed_light_that_frees_the_carrier_eV": {"HSE06": 1.94, "DD-r²SCAN": 2.55, "HISS": 2.69, "r²SCAN": 0.6}, "doubts_on_the_cross_section": "A value over 1.4e-14 cm² passes what s-wave scattering allows at 300 K, so it only shows that the capture is very fast.", "direct_multiphonon_cross_section_at_300_K_cm²": {"HSE06": 3e-12, "DD-r²SCAN": 6e-12, "HISS": 6.4e-12, "r²SCAN": 4.6e-13}, "its_range_among_the_hybrids_in_decades": 0.3, "in_HSE06": {"coupling_eV_per_u½Å": 0.067, "coupling_taken_at": "In_Hf–Lu_Hf(-1)", "Sommerfeld_factor_at_300_K": 30.0, "coefficient_at_300_K_cm³_per_s": 2e-05, "cross_section_cm²": {"150 K": 6.1e-12, "450 K": 2e-12}, "its_activation_energy_near_300_K_eV": -0.03}}, "agreement_between_methods": {"the_level_lies": {"in the gap's lower half": "HSE06, DD-r²SCAN, HISS and r²SCAN"}, "the_lower_barrier_on_the_curves_is": {"the hole's": "HSE06, DD-r²SCAN, HISS and r²SCAN"}, "the_electron's_capture_is": {"inverted": "HSE06, DD-r²SCAN, HISS and r²SCAN"}, "the_hole's_capture_is": {"not inverted": "HSE06, HISS and r²SCAN", "inverted": "DD-r²SCAN"}, "range_of_λ_among_the_hybrids_as_percent_of_its_mean": 24}, "atoms_in_HSE06": {"orbital_that_takes_the_carrier": "By Löwdin's projections at x = 0.5 and one k-point, which can make like atoms differ, it has 50% on O12 (mostly p), 12% on O2 (mostly p), 6% on O14 (mostly p), 6% on O4 (mostly p) and 5% on O16 (mostly p), and 6% on the half of the atoms that is furthest from the defect.", "bonds_and_near_distances_that_change_most_Å_from_-1_to_-2": ["Hf2–O12 2.165 → 2.005", "Hf2–O17 2.133 → 2.265", "Hf1–O12 2.142 → 2.035", "Hf1–O15 2.108 → 2.204", "Hf1–O13 2.179 → 2.275", "O12–Lu1 2.323 → 2.236"], "columns": "atom | place at x = 0, in Å from the defect's middle | move to x = 1, in Å | moments at x = 0 and 1, in μB | Bader charges likewise", "nearest_atoms": ["In1 | -0.20 1.45 1.33 | 0.00 0.01 0.00 | 0.00 0.00 | 2.05 2.04", "Lu1 | 0.20 -1.45 -1.33 | 0.00 -0.04 0.04 | 0.01 0.00 | 2.24 2.23", "O1 | 0.96 3.02 0.56 | -0.01 0.03 0.01 | 0.00 0.00 | -1.34 -1.34", "O2 | 1.52 0.26 1.65 | 0.06 0.14 -0.02 | 0.09 0.00 | -1.30 -1.34", "O3 | -0.96 0.06 -0.10 | -0.01 0.01 0.00 | 0.01 0.00 | -1.38 -1.38", "O4 | 1.40 -3.11 -1.99 | 0.01 0.00 -0.06 | 0.04 0.00 | -1.35 -1.37", "O5 | 2.05 -0.41 -0.95 | -0.02 -0.02 -0.03 | 0.01 0.00 | -1.37 -1.37", "O6 | -0.49 0.02 -2.79 | 0.00 -0.01 0.01 | 0.00 0.00 | -1.41 -1.42", "O7 | 0.56 2.16 3.27 | -0.01 0.01 0.03 | 0.00 0.00 | -1.35 -1.35", "O8 | -1.83 2.63 2.32 | 0.00 0.00 0.01 | 0.00 0.00 | -1.40 -1.40", "O9 | -1.36 -2.69 -0.23 | -0.06 0.01 -0.03 | 0.00 0.00 | -1.42 -1.42", "O10 | -1.36 -0.12 2.55 | 0.01 0.01 0.00 | 0.00 0.00 | -1.39 -1.39", "O11 | -0.96 -2.59 -2.97 | 0.00 -0.01 -0.01 | 0.00 0.00 | -1.41 -1.42", "O12 | 1.05 -2.22 0.69 | -0.07 0.02 -0.01 | 0.73 0.00 | -0.89 -1.37", "Hf1 | 2.83 -1.04 0.89 | -0.15 -0.06 0.00 | 0.00 0.00 | 2.74 2.75", "Hf2 | -0.31 -3.76 1.35 | 0.09 0.09 -0.04 | 0.01 0.00 | 2.76 2.75", "O13 | 3.87 -0.04 2.52 | -0.01 -0.02 0.01 | 0.00 0.00 | -1.41 -1.41", "O14 | 1.49 -4.72 1.55 | 0.00 -0.07 0.06 | 0.05 0.00 | -1.34 -1.37", "O15 | 4.35 0.05 -0.09 | -0.04 -0.03 0.00 | 0.00 0.00 | -1.40 -1.41", "O16 | 0.51 -3.02 3.19 | 0.00 -0.03 0.05 | 0.03 0.00 | -1.35 -1.36", "O17 | -1.31 -5.24 2.52 | 0.00 -0.01 0.00 | 0.00 0.00 | -1.41 -1.41"]}, "curves_in_HSE06": {"columns": "x | Q in u½Å | the cell's energy in eV above its own minimum, of In_Hf–Lu_Hf(-1) | of In_Hf–Lu_Hf(-2). Brackets mark a point that the curve leaves out, as one charge's electrons are changing their state there or before it, and a dash one that wasn't obtained.", "points": ["-1.74 | -5.84 | 2.608 | 6.785", "-1.29 | -4.35 | 1.407 | 4.806", "-0.86 | -2.90 | 0.611 | 3.219", "-0.46 | -1.54 | 0.165 | 2.001", "0.00 | 0.00 | 0.000 | 0.964", "0.25 | 0.84 | 0.044 | 0.550", "0.50 | 1.68 | 0.157 | 0.249", "0.75 | 2.52 | (0.285) | 0.063", "1.00 | 3.37 | (0.355) | 0.000", "1.37 | 4.63 | (0.522) | 0.149", "1.75 | 5.88 | (0.969) | 0.613", "2.11 | 7.12 | (1.745) | 1.415", "2.49 | 8.37 | – | 2.618"]}, "host_crystal": {"primitive_cell_Å": ["5.1136 0.0000 -0.0068", "0.0000 5.1816 0.0000", "-0.8647 0.0000 5.2237"], "supercell_matrix": [[-1, 2, -1], [1, 2, 1], [2, -1, -1]], "nearest_image_Å": 12.4, "means_over_directions_in_r²SCAN": {"optical_permittivity": 4.55, "static_permittivity": 17.6, "mean_longitudinal_optical_phonon_meV": 83}, "masses_of_one_band_and_valley_in_HSE06": {"electron": {"density_of_states": 1.6, "harmonic_mean": 1.3}, "hole": {"density_of_states": 3.1, "harmonic_mean": 2.7}}}, "notes_on_the_results": {"notes_with_values_in_HSE06_unless_they_name_another_method": ["This In_Hf–Lu_Hf(-1) lies 0.18 eV above the lowest that was found at that charge, and so is metastable. The level between the two charges' lowest states is at 0.88 eV from the valence band's edge.", "In_Hf–Lu_Hf(-1) is never the lowest charge (a negative U), by at least 0.41 eV: 0 and -2 are equal at 1.28 eV from the valence band's edge.", "In the search for starts this pair at -2 lay above its separated parts at every Fermi level, so there it isn't bound, and would last only while they can't move.", "In r²SCAN the carrier's orbital reaches across much of the cell, so its values may depend on the cell's size."]}, "run_times": ["HSE06 relaxation and search for lower electronic states in our DFT code, 4 runs (144 atoms): 30 to 52 s each on one H100.", "HSE06 in our DFT code: both charges' relaxations, the points of both curves, and the searches for lower electronic states (144 atoms): 263 s on one H100.", "HSE06 relaxation of the perfect supercell, and band edges in the primitive cell, in our DFT code (144 atoms): 19 s on one H200.", "HSE06 electron–phonon couplings with the band edges in our DFT code (144 atoms): 195 s on one H100.", "DD-r²SCAN in our DFT code: both charges' relaxations, the points of both curves, and the searches for lower electronic states (144 atoms): 306 s on one H100.", "DD-r²SCAN relaxation of the perfect supercell, and band edges in the primitive cell, in our DFT code (144 atoms): 17 s on one H200.", "HISS in our DFT code: both charges' relaxations, the points of both curves, and the searches for lower electronic states (144 atoms): 430 s on one H100.", "HISS relaxation of the perfect supercell, and band edges in the primitive cell, in our DFT code (144 atoms): 49 s on one H200.", "r²SCAN in our DFT code: both charges' relaxations, the points of both curves, and the searches for lower electronic states (144 atoms): 1,000 s on 32 vCPUs (Intel Xeon 6975P-C).", "r²SCAN relaxation of the perfect supercell, and band edges in the primitive cell, in our DFT code (144 atoms): 20 s on 32 vCPUs (AMD EPYC)."]}